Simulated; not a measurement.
{"formula": "YAl", "space_group": "Pm-3m", "property": "optical response and colour of a metal", "method": {"name": "r²SCAN", "program": "dft", "known_error": "In our tests on 21 metals, its reflectance near 633 nm missed the measured one by 4 percentage points in the median, but by 19 to 28 in copper, TiN and AuAl₂, and in an earlier test by 38 in VN."}, "notes": ["The spectrum is that of independent particles, without local fields or spin–orbit coupling. The free electrons' damping isn't calculated, but taken as 0.1 eV. The transitions between bands are smeared by 0.1 eV, and their lifetimes, which would smooth peaks and dips, are left out.", "A reflectance is a flat surface's at normal incidence, and the colour is that of its mirror reflection in daylight. They and ε are means over polarisations. The film is free-standing and has that mean ε, and the sunlight is AM1.5G. The sphere is far smaller than the wavelength, and a value for a range is a mean over photon energy. The dip is the lowest clear local minimum from 390 to 750 nm, and its place is only rough.", "The lowest plasmon is taken as the first energy at which ε₁ rises through zero with an ε₂ under 2, or under 5 if that zero is sharp. The strongest peak of energy loss can lie far higher. Over 8 eV ε₁ often grazes zero, so the plasmon can be many eV wide, and another zero could have counted. Its energy hasn't been tested against measurement.", "The remaining notes are on the crystal's structure and ground state.", "A real form can lie above another if it is made at high pressure or temperature. DFT can also misrank two forms, as r²SCAN puts rutile above anatase, and hcp Co above bcc."], "values": {"unscreened_plasma_energy_of_free_electrons_eV": 3.78, "lowest_plasmon_eV": 13.7, "interband_onset_eV": 0.44, "reflectance_percent": {"450 nm": 58, "550 nm": 63, "633 nm": 62, "650 nm": 62}, "permittivity_at_633_nm": {"ε1": -1.7, "ε2": 33}, "dip_in_reflectance": {"wavelength_nm": 460, "reflectance_percent": 58}, "interband_ε2": {"0.5 eV": 2.0, "0.75 eV": 8.2, "1 eV": 13, "1.25 eV": 27, "1.5 eV": 45, "2 eV": 31, "3 eV": 16, "5 eV": 3.8}, "plasmonic_quality_−ε1/ε2_at_633_nm": 0.05, "colour_CIELAB": {"L*": 83, "a*": -1, "b*": 3, "C*": 3}, "sunlight_absorbed_by_an_opaque_piece_percent": 42, "daylight_through_a_10_nm_film_percent": 15, "absorption_of_a_small_sphere_in_water_um2_per_um3": {"400 to 700 nm": 12, "700 to 1350 nm": 2.5}, "mean_interband_ε2_from_800_to_2500_nm": 19}, "structure": {"cell": {"a": 3.602}, "sites": [["Y", "1a", 0, 0, 0], ["Al", "1b", 0.5, 0.5, 0.5]], "relaxed_in": "r²SCAN", "starting_structure": "a calculated one from the Open Quantum Materials Database"}, "ground_state": {"method": "r²SCAN", "program": "dft", "energy_above_hull_meV_per_atom": 41, "magnetic_order": "none"}, "notes_on_the_results": {"notes": ["The mean ε₁ first rises through zero at 0.63 eV, but with an ε₂ of 11 that is too damped to count as a plasmon. The lowest zero that is sharp, or has little loss, is the plasmon at 13.70 eV.", "Up to 8 eV, the mean ε₂ of the transitions between bands has local peaks of 44 at 1.6 eV and 7.5 at 6.7 eV. It first reaches 1 at 0.44 eV. A clear window, in which it stays under 1 just above the plasmon, is looked for only where the plasmon lies under 5 eV.", "Between 0.5 and 5 eV, a small sphere of it in water absorbs with its most prominent peak at 3.56 eV, where its cross-section for each volume is 42 μm² per μm³ and ε is −4.2 + 9.1i. By 5 eV that cross-section has risen further, to 139. The sphere's plasmon needs ε₁ near −3.5 and a small ε₂.", "The remaining notes are on the crystal's structure and ground state.", "The crystal's relaxation began in space group Cmcm with 8 atoms in the primitive cell, and ended within 0.03 Å of the higher symmetry of space group Pm-3m.", "The crystal lies 41 meV per atom above another structure of this formula, one built by analogy with a form of TbAl, in space group Pbcm."]}, "run_times": {"this_property": ["r²SCAN single point with independent-particle optics (2 atoms, 1,372 k-points, 27 bands, k·p interpolation between the k-points): 12 s on 4 vCPUs (Intel Xeon)."]}}